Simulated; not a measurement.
{"material": "amorphous SiO₂/largely crystalline HfO₂ with an oxide layer of 75% Nb and 25% Ba", "family": "dipole layers between amorphous silica and largely crystalline hafnia", "design": {"dopant": "Nb", "codopant": "Ba", "share": 25}, "added_cations_1e14_per_cm2": {"Ba": 1.81, "Nb": 5.44}, "method": "Learned potentials made this structure. NEP89 quenched the two films, and PET-MAD relaxed them, and then, with every mass set to 25 u, melted the middle of the stack at 5000 K, held it at 3200 K for 4.5 ps, cooled it to 1400 K in 9 ps and then to 100 K, and relaxed it. r²SCAN at 500 eV (PAW, Γ point, dipole correction) then relaxed it for up to 12 steps, towards 0.12 eV/Å. Atoms tagged 0 stayed where the potentials put them, and those tagged 2 moved as one body. The undoped stacks' and crystalline oxides' values were calculated beforehand in the DFT code, with the same PAW files. A threshold shift is the vacuum step of a blank, which is the same stack with a layer of HfO₂, less this stack's.", "check_against_measurements": "This method missed its check: for six elements, differences between mean shifts were 0.32 V off, where 0.25 was allowed and predicting no change gives 0.44. That supports a large change's direction, and not its size. The other quantities are unchecked. No measured shift was compared for Ba. No measured shift was compared for Nb.", "limits": "There is no silicon channel, gate metal or fixed charge, and the layer was put at the interface by hand. The potentials have no explicit long-range electrostatics. PET-MAD's energies favour large dipoles more than r²SCAN's do, so it probably exaggerates differences between layers. The slab's free faces can set its gap. The melt's height is fixed by an assumed volume for each oxide, which the added thickness mostly repeats.", "note": "This is one small glass. Its step scatters from glass to glass by 0.6 to 1.2 V, depending on the layer, so only the mean of many is a prediction. A state's shares are as the DFT code divides it among the atoms, and another division would give other shares.", "zero_of_the_shifts": "The blank only adds HfO₂ to HfO₂, which should shift nothing, yet its vacuum step lies 0.26 ± 0.05 V from that of the stack with no layer, for an unknown cause. So the zero of these shifts is unsure by about that much, and those from the blank were mostly more negative than the measured ones.", "threshold_shift_of_all_cells_V": {"mean": -0.672, "standard_error": 0.066, "cells": 127, "mean_from_the_stack_with_no_layer": -0.406}, "r2SCAN": {"vacuum_step_hafnia_less_silica_eV": -1.471, "slab_gap_eV": 2.341, "highest_filled_state_shares": {"Si": 0.04, "O": 0.92, "Hf": 0.0, "Nb": 0.0, "Ba": 0.04}, "lowest_empty_state_shares": {"Si": 0.0, "O": 0.3, "Hf": 0.03, "Nb": 0.67, "Ba": 0.0}, "threshold_shift_V": -0.671, "largest_force_left_eV_per_angstrom": 0.113, "dopants": {"Ba": {"effective_coordination_number": 6.13, "oxygen_bond_angstrom": 2.687, "share_of_its_oxygens_on_Si": 0.75, "share_of_its_oxygens_on_Hf": 0.25}, "Nb": {"effective_coordination_number": 4.67, "oxygen_bond_angstrom": 1.928, "share_of_its_oxygens_on_Si": 0.31, "share_of_its_oxygens_on_Hf": 0.54}}, "Si_O_Si_bridges": 41, "oxygens_on_one_Si": 14, "O_O_bonds": 0}, "structure_from_the_learned_potentials": {"cell_angstrom": [10.5, 10.5, 30.0], "elements": "Si Si O O O Si O Si Si O O Si O O Si O O O O O O Si O O Si Si Si Si O O O Si O O O O Si O Si O O O O O Si O O O Si O O Si O Si O O Si O O O Si O Si O O O O O Si O Si O Hf O Hf O O O O O O O O O Hf Hf Hf Hf O O O O O O O Hf Hf Hf O O O O O Hf Hf O O O O Hf O Hf O O O Hf O Hf Hf O Hf O O Hf O O O O Hf Hf Hf O Hf O O O O O Hf O Hf O O O Nb O Nb O O O O Ba O Nb Nb O O O O O O O O Ba O Nb O O Nb", "tags": "1101001110111000010010110100001001100010000000110111110001011111001110111111111111212121212221121122212222212222121221221212122121211121211112221111111111111111111111111", "positions_angstrom": [[0.527, 7.046, 16.578], [5.764, 7.568, 9.631], [6.332, 1.3, 5.339], [7.966, 2.223, 11.115], [5.314, 8.679, 8.546], [4.929, 1.329, 6.193], [3.909, 1.159, 12.525], [7.392, 3.663, 10.596], [1.772, 8.944, 12.869], [9.841, 3.925, 7.066], [7.91, 4.737, 11.775], [8.902, 1.124, 11.798], [1.083, 3.268, 11.596], [1.359, 10.039, 5.586], [8.41, 9.022, 7.533], [3.289, 8.158, 5.766], [5.456, 6.79, 6.562], [2.161, 5.163, 12.933], [3.045, 9.826, 7.779], [9.927, 9.384, 7.104], [4.501, 6.67, 10.143], [8.284, 3.799, 7.528], [2.311, 1.364, 10.359], [5.579, 1.374, 14.684], [10.483, 0.13, 6.231], [10.004, 6.879, 12.092], [7.74, 1.018, 6.113], [6.879, 6.454, 7.257], [4.402, 2.863, 6.273], [0.426, 1.409, 7.101], [8.532, 3.848, 14.3], [3.821, 6.833, 6.545], [3.861, 0.31, 5.502], [3.874, 6.144, 14.896], [9.487, 6.646, 16.947], [8.003, 7.577, 6.928], [0.567, 2.962, 7.492], [3.082, 6.84, 8.023], [0.9, 2.134, 10.459], [7.867, 2.301, 7.1], [8.279, 9.181, 9.125], [9.19, 0.723, 5.36], [6.716, 6.516, 8.876], [3.444, 5.372, 5.919], [4.472, 10.071, 8.552], [1.948, 3.514, 6.918], [0.092, 5.652, 11.233], [4.418, 10.484, 10.112], [2.856, 9.693, 6.148], [9.23, 6.303, 13.386], [10.291, 1.068, 10.932], [3.467, 5.788, 9.204], [6.529, 8.237, 10.877], [8.089, 5.112, 13.364], [8.104, 3.951, 9.12], [0.556, 2.949, 9.11], [3.469, 4.04, 6.868], [0.789, 7.763, 12.494], [7.447, 10.14, 6.895], [9.196, 1.364, 13.365], [4.082, 1.643, 14.086], [2.569, 9.538, 11.616], [1.432, 4.832, 11.524], [3.759, 3.25, 14.233], [3.98, 4.497, 8.373], [5.157, 0.792, 7.726], [2.452, 5.235, 10.316], [8.179, 10.172, 11.62], [3.316, 0.428, 11.202], [7.414, 4.981, 6.832], [8.035, 8.876, 10.695], [9.077, 7.752, 11.136], [7.701, 6.736, 20.566], [9.33, 7.929, 20.973], [6.278, 4.0, 19.468], [4.39, 7.637, 18.789], [9.933, 1.534, 18.726], [8.25, 1.09, 16.133], [9.349, 2.73, 20.984], [1.57, 6.991, 17.81], [3.033, 1.997, 18.799], [7.314, 7.684, 18.785], [2.349, 9.627, 24.652], [7.621, 2.571, 18.958], [2.347, 2.943, 23.127], [9.562, 2.345, 15.05], [5.846, 8.192, 23.132], [7.95, 1.126, 20.432], [4.097, 6.788, 22.646], [5.585, 2.831, 20.9], [9.348, 9.623, 24.657], [7.597, 9.31, 22.84], [2.346, 1.567, 24.599], [0.776, 3.676, 19.16], [1.894, 0.193, 20.696], [4.099, 0.278, 24.224], [2.632, 8.588, 18.529], [0.675, 1.818, 20.505], [2.348, 6.817, 24.602], [0.597, 9.31, 22.837], [0.6, 6.789, 22.646], [5.976, 0.392, 20.469], [0.597, 4.06, 22.834], [5.847, 2.944, 23.127], [7.598, 0.276, 24.225], [2.345, 4.375, 24.653], [7.596, 6.79, 22.646], [3.151, 5.186, 19.83], [4.096, 1.539, 22.643], [7.598, 5.527, 24.226], [0.6, 1.538, 22.641], [9.348, 2.943, 23.126], [7.133, 5.247, 17.539], [5.849, 4.372, 24.656], [5.911, 5.632, 20.549], [4.097, 5.527, 24.228], [7.599, 1.539, 22.642], [3.89, 1.193, 20.515], [0.598, 5.526, 24.224], [9.348, 6.814, 24.6], [0.439, 9.168, 20.588], [4.098, 4.061, 22.839], [2.324, 8.011, 20.659], [9.348, 8.193, 23.131], [5.821, 7.311, 16.398], [4.101, 9.313, 22.835], [9.348, 1.563, 24.595], [6.721, 5.617, 14.023], [2.349, 8.193, 23.13], [5.879, 9.383, 19.135], [0.598, 0.278, 24.223], [8.403, 5.014, 19.732], [4.161, 6.706, 20.542], [9.462, 3.559, 16.909], [5.847, 9.621, 24.661], [0.523, 9.396, 18.614], [9.348, 4.373, 24.654], [2.435, 2.703, 21.083], [6.633, 10.312, 15.635], [7.933, 10.221, 18.916], [9.377, 10.31, 17.456], [5.849, 1.561, 24.594], [7.598, 4.061, 22.837], [5.845, 6.812, 24.602], [2.139, 4.582, 14.843], [3.922, 10.045, 19.3], [2.823, 3.823, 18.559], [5.823, 3.732, 10.6], [8.109, 8.991, 16.424], [0.465, 8.599, 16.027], [0.891, 3.281, 14.709], [5.903, 3.888, 15.767], [2.579, 4.192, 16.744], [1.638, 10.072, 15.387], [4.297, 7.884, 15.362], [2.75, 8.548, 14.102], [3.023, 0.822, 15.019], [4.787, 3.846, 18.22], [0.936, 10.132, 13.633], [5.487, 9.0, 14.476], [3.088, 8.998, 16.55], [1.061, 6.031, 15.411], [9.699, 0.167, 20.932], [4.862, 5.15, 12.324], [5.701, 10.126, 17.258], [7.579, 6.961, 17.073], [5.923, 8.086, 20.968], [0.358, 0.745, 16.12], [9.413, 3.518, 18.688]]}, "structure_after_r2SCAN": {"cell_angstrom": [10.5, 10.5, 30.0], "elements": "Si Si O O O Si O Si Si O O Si O O Si O O O O O O Si O O Si Si Si Si O O O Si O O O O Si O Si O O O O O Si O O O Si O O Si O Si O O Si O O O Si O Si O O O O O Si O Si O Hf O Hf O O O O O O O O O Hf Hf Hf Hf O O O O O O O Hf Hf Hf O O O O O Hf Hf O O O O Hf O Hf O O O Hf O Hf Hf O Hf O O Hf O O O O Hf Hf Hf O Hf O O O O O Hf O Hf O O O Nb O Nb O O O O Ba O Nb Nb O O O O O O O O Ba O Nb O O Nb", "tags": "1101001110111000010010110100001001100010000000110111110001011111001110111111111111212121212221121122212222212222121221221212122121211121211112221111111111111111111111111", "positions_angstrom": [[0.504, 7.095, 16.487], [5.756, 7.564, 9.626], [6.332, 1.3, 5.339], [7.935, 2.246, 11.118], [5.314, 8.679, 8.546], [4.929, 1.329, 6.193], [3.866, 1.179, 12.478], [7.358, 3.674, 10.573], [1.754, 8.954, 12.787], [9.841, 3.925, 7.066], [7.848, 4.77, 11.748], [8.874, 1.132, 11.766], [1.084, 3.258, 11.584], [1.359, 10.039, 5.586], [8.41, 9.022, 7.533], [3.289, 8.158, 5.766], [5.456, 6.79, 6.562], [2.141, 5.196, 12.876], [3.045, 9.826, 7.779], [9.927, 9.384, 7.104], [4.495, 6.662, 10.136], [8.284, 3.799, 7.528], [2.287, 1.348, 10.318], [5.546, 1.412, 14.589], [10.483, 0.13, 6.231], [9.994, 6.871, 12.043], [7.74, 1.018, 6.113], [6.879, 6.454, 7.257], [4.402, 2.863, 6.273], [0.426, 1.409, 7.101], [8.482, 3.848, 14.226], [3.821, 6.833, 6.545], [3.861, 0.31, 5.502], [3.844, 6.178, 14.821], [9.474, 6.705, 16.892], [8.003, 7.577, 6.928], [0.567, 2.962, 7.492], [3.082, 6.84, 8.023], [0.886, 2.126, 10.448], [7.867, 2.301, 7.1], [8.279, 9.181, 9.125], [9.19, 0.723, 5.36], [6.716, 6.516, 8.876], [3.444, 5.372, 5.919], [4.472, 10.071, 8.552], [1.948, 3.514, 6.918], [0.067, 5.638, 11.181], [4.437, 10.507, 10.101], [2.856, 9.693, 6.148], [9.241, 6.295, 13.347], [10.256, 1.075, 10.897], [3.462, 5.785, 9.195], [6.509, 8.241, 10.874], [8.068, 5.142, 13.329], [8.104, 3.951, 9.12], [0.556, 2.949, 9.11], [3.469, 4.04, 6.868], [0.775, 7.77, 12.417], [7.447, 10.14, 6.895], [9.184, 1.363, 13.329], [4.041, 1.686, 14.022], [2.574, 9.521, 11.537], [1.413, 4.826, 11.48], [3.728, 3.293, 14.176], [3.98, 4.497, 8.373], [5.157, 0.792, 7.726], [2.429, 5.23, 10.28], [8.148, 10.181, 11.604], [3.305, 0.429, 11.159], [7.414, 4.981, 6.832], [8.012, 8.878, 10.688], [9.038, 7.74, 11.119], [7.654, 6.81, 20.445], [9.278, 7.997, 20.855], [6.238, 4.082, 19.367], [4.334, 7.708, 18.674], [9.857, 1.578, 18.627], [8.196, 1.13, 16.05], [9.306, 2.796, 20.855], [1.557, 7.057, 17.713], [3.092, 2.072, 18.667], [7.27, 7.732, 18.66], [2.305, 9.695, 24.527], [7.578, 2.639, 18.85], [2.303, 3.011, 23.001], [9.536, 2.374, 14.99], [5.802, 8.26, 23.007], [7.921, 1.183, 20.307], [4.053, 6.857, 22.521], [5.538, 2.904, 20.778], [9.304, 9.692, 24.532], [7.553, 9.379, 22.714], [2.302, 1.635, 24.474], [0.741, 3.694, 19.028], [1.857, 0.254, 20.546], [4.055, 0.346, 24.098], [2.592, 8.679, 18.421], [0.627, 1.866, 20.38], [2.304, 6.886, 24.476], [0.553, 9.379, 22.711], [0.556, 6.858, 22.52], [5.946, 0.46, 20.351], [0.553, 4.129, 22.708], [5.803, 3.012, 23.001], [7.554, 0.345, 24.1], [2.301, 4.444, 24.528], [7.552, 6.859, 22.52], [3.09, 5.265, 19.748], [4.052, 1.608, 22.517], [7.554, 5.595, 24.1], [0.556, 1.607, 22.516], [9.304, 3.011, 23.001], [7.121, 5.294, 17.45], [5.805, 4.44, 24.53], [5.871, 5.708, 20.44], [4.053, 5.595, 24.102], [7.555, 1.607, 22.517], [3.865, 1.254, 20.396], [0.554, 5.595, 24.099], [9.304, 6.882, 24.474], [0.392, 9.21, 20.474], [4.054, 4.129, 22.713], [2.293, 8.082, 20.56], [9.304, 8.261, 23.005], [5.777, 7.372, 16.325], [4.057, 9.382, 22.71], [9.304, 1.631, 24.47], [6.729, 5.685, 14.021], [2.305, 8.262, 23.004], [5.846, 9.448, 19.017], [0.554, 0.346, 24.097], [8.375, 5.088, 19.647], [4.118, 6.784, 20.426], [9.407, 3.602, 16.816], [5.803, 9.689, 24.535], [0.476, 9.455, 18.507], [9.304, 4.442, 24.528], [2.389, 2.771, 20.94], [6.602, 10.34, 15.51], [7.885, 10.262, 18.811], [9.324, 10.36, 17.352], [5.805, 1.629, 24.468], [7.554, 4.129, 22.711], [5.801, 6.88, 24.476], [2.108, 4.616, 14.781], [3.9, 10.12, 19.175], [2.789, 3.89, 18.489], [5.788, 3.74, 10.566], [8.076, 9.024, 16.305], [0.437, 8.635, 15.91], [0.858, 3.316, 14.635], [5.897, 3.88, 15.713], [2.545, 4.256, 16.671], [1.604, 10.115, 15.287], [4.256, 7.921, 15.286], [2.72, 8.574, 14.028], [2.978, 0.88, 14.956], [4.754, 3.97, 18.122], [0.926, 10.165, 13.522], [5.446, 9.012, 14.375], [3.05, 9.076, 16.454], [1.025, 6.07, 15.327], [9.664, 0.222, 20.818], [4.862, 5.164, 12.313], [5.67, 10.187, 17.125], [7.551, 7.003, 16.949], [5.88, 8.165, 20.842], [0.319, 0.784, 16.032], [9.358, 3.59, 18.598]]}, "run_times": ["melt and quench of 2 cells with the learned potential PET-MAD, 64 runs (169 atoms): 2,236 to 5,344 s each on 4 vCPUs (AMD EPYC, Intel Xeon).", "r²SCAN relaxation, 127 runs (169 atoms): 127 to 1,087 s each on 16 vCPUs (AMD EPYC, Intel Xeon).", "HSE06 single point, 4 runs (169 atoms): 777 to 958 s each on 16 vCPUs (Intel Xeon)."]}